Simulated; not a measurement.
{"formula": "SrMg3Ga2", "space_group": "C2/m", "property": "electric field gradients and quadrupole couplings", "method": {"name": "r²SCAN", "program": "dft", "known_error": "In our tests on 74 crystals, 83 quadrupole couplings of various elements lay typically 10% from the measured ones, and within 25% four times in five, though small ones can be far off."}, "notes": ["The gradients are for atoms at rest. Vzz is the tensor's principal value of largest size. A coupling is the size of eQVzz/h, for the isotope's tabulated quadrupole moment Q (Stone, IAEA, INDC(NDS)-0833, 2021). A site's number counts its element's sites in the structure's order."], "caution": "Some of these results are doubtful; see the notes after them.", "values": {"sites": {"Sr": {"Vzz_1e21_V_per_m2": 1.37, "asymmetry": 0.74, "isotope": "87Sr", "quadrupole_coupling_size_MHz": 10.1, "highest_NQR_line_MHz": 1.61}, "Mg1": {"Vzz_1e21_V_per_m2": 1.11, "asymmetry": 0.48, "isotope": "25Mg", "quadrupole_coupling_size_MHz": 5.36, "highest_NQR_line_MHz": 1.54}, "Mg2": {"Vzz_1e21_V_per_m2": -0.32, "asymmetry": 0.75, "isotope": "25Mg", "quadrupole_coupling_size_MHz": 1.56, "highest_NQR_line_MHz": 0.43}, "Mg3": {"Vzz_1e21_V_per_m2": 1.79, "asymmetry": 0.26, "isotope": "25Mg", "quadrupole_coupling_size_MHz": 8.62, "highest_NQR_line_MHz": 2.55}, "Ga1": {"Vzz_1e21_V_per_m2": 2.62, "asymmetry": 0.4, "Vzz_axis": "at 57° to its shortest bond (to Mg)", "isotope": "69Ga", "quadrupole_coupling_size_MHz": 10.8, "highest_NQR_line_MHz": 5.56}, "Ga2": {"Vzz_1e21_V_per_m2": -2.28, "asymmetry": 0.08, "Vzz_axis": "towards a neighbouring Ga", "isotope": "69Ga", "quadrupole_coupling_size_MHz": 9.43, "highest_NQR_line_MHz": 4.72}}}, "structure": {"cell": {"a": 16.456, "b": 4.539, "c": 8.561, "beta": 115.13}, "sites": [["Sr", "4i", 0.1507, 0, 0.071], ["Mg", "4i", 0.0386, 0, 0.3607], ["Mg", "4i", 0.3188, 0, 0.5529], ["Mg", "4i", 0.4028, 0, 0.3065], ["Ga", "4i", 0.1892, 0, 0.6877], ["Ga", "4i", 0.4809, 0, 0.8457]], "relaxed_in": "r²SCAN", "starting_structure": "a calculated one from the Alexandria database"}, "ground_state": {"method": "r²SCAN", "program": "dft", "energy_above_hull_meV_per_atom": 16, "magnetic_order": "none"}, "notes_on_the_results": {"notes": ["At Ga1, a coarser mesh of k-points changes the gradient by 8%.", "At Ga2, a coarser mesh of k-points changes the gradient by 6%.", "By Löwdin's projections, Ga1's p orbital along the axis of Vzz holds 1.10 electrons, and the two across it 1.17 each on average; Ga2's p orbital along the axis of Vzz holds 1.03 electrons, and the two across it 1.04 each on average. These counts move charge from anions to cations, so they compare only between sites with like neighbours, and to about 0.03 electron. In our tests an imbalance of under 0.2 electron followed the gradient poorly.", "At Sr, Mg1, Mg2 and Mg3, a coarser mesh of k-points may change the gradient by up to a quarter, or by 0.04 × 10²¹ V/m² where it is small."]}, "run_times": {"this_property": ["r²SCAN single point with electric field gradients, 2 runs (12 atoms): 16 s (324 k-points) and 27 s (768 k-points) on 16 vCPUs (AMD EPYC).", "r²SCAN single point (12 atoms, 324 k-points): 20 s on 16 vCPUs (AMD EPYC).", "Together these used 17 vCPU-minutes."]}}